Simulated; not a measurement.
{"formula": "Nb2AlC", "space_group": "P6_3/mmc", "property": "relaxed structure and ground state", "method": {"name": "B3LYP", "program": "dft", "in_general": "The crystal is relaxed with density functional theory in a plane-wave PAW code, using B3LYP, a hybrid functional that was fitted to molecules, with a fifth of exact exchange, with spin. DFT starts from a learned potential's guess (PET-MAD or PET-OMat) where that lies near the starting structure, and from the starting structure too where the guess goes far. A few collinear magnetic orders are tried wherever a moment survives, and the relaxation keeps the starting symmetry unless such an order lowers it. All this is at 0 K, for perfectly ordered crystals, without zero-point energy, spin–orbit coupling, a Hubbard U or long-range dispersion forces. Here r²SCAN relaxes each crystal first and searches its magnetic orders. B3LYP then relaxes it again on a coarser k-mesh, and its energy is corrected to the usual mesh by the change that r²SCAN shows between the two. In HSE06, where we tested it, that leaves an error of about 2 meV per atom in an insulator, and up to 20 in a metal. Where both functionals give a crystal no moments and a gap of over 0.15 eV, and r²SCAN shows that the coarser mesh displaces its structure, that is corrected in the same way."}, "notes": ["B3LYP began from r²SCAN's result, and ran on a coarser k-mesh. Its energy is corrected to the usual mesh by the change that r²SCAN shows between the two, which in a metal leaves it uncertain by 5 to 20 meV per atom."], "values": {"volume_Å3_per_atom": 14.9, "density_g_per_cm3": 6.26, "formation_energy_eV_per_atom": -0.613, "band_gap_eV": 0.0, "magnetic_order": "none"}, "structure": {"cell": {"a": 3.153, "c": 13.846}, "sites": [["Nb", "4f", "1/3", "2/3", 0.5877], ["Al", "2c", "1/3", "2/3", 0.25], ["C", "2a", 0, 0, 0]], "relaxed_in": "B3LYP", "starting_structure": "a calculated one from the Materials Project", "before_relaxation": {"space_group": "P6_3/mmc", "cell": {"a": 3.123, "c": 13.938}, "sites": [["Nb", "4f", "1/3", "2/3", 0.5897], ["Al", "2c", "1/3", "2/3", 0.25], ["C", "2a", 0, 0, 0]]}}, "notes_on_the_results": {"notes": ["Relaxed Nb₂AlC: space group P6_3/mmc, 8 atoms in the primitive cell, 14.90 Å³ per atom, 6.26 g/cm³", "Neighbours: Nb has 3 C at 2.19 Å, 3 Al at 2.89 Å and 9 Nb (3 at 3.03 and 6 at 3.15 Å). Al has 6 Nb at 2.89 Å and 6 Al at 3.15 Å [anticuboctahedron]. C has 6 Nb at 2.19 Å [CNb₆ octahedron].", "Formation energy: −0.613 eV per atom, from bcc Nb (space group Im-3m), fcc Al (space group Fm-3m) and graphite (space group P6_3/mmc).", "Magnetism: no moments. No lower state with moments came from a search in r²SCAN, or from a start with high spins in B3LYP.", "r²SCAN had relaxed the crystal to 14.55 Å³ per atom.", "Band gap (B3LYP): none, so it is a metal."]}, "run_times": {"this_calculation": ["r²SCAN single point, 7 runs (8 atoms): from 5 s (363 k-points, light settings) to 13 s (1,024 k-points) on 4 vCPUs, summing to 61 s.", "r²SCAN relaxation (8 atoms, 432 k-points, 4 steps): 6 s on 4 vCPUs (AMD EPYC 9R45).", "B3LYP single point, 3 runs (8 atoms, 128 k-points): from 17 s to 1.9 min (spin-polarised) on 16 vCPUs, summing to 3.8 min.", "B3LYP relaxation (8 atoms, 128 k-points, 6 steps): 66 s on 16 vCPUs (AMD EPYC).", "Together these used 83 vCPU-minutes."]}}